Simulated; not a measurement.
{"formula": "Ca2Au4AlSi3", "space_group": "P-4m2", "property": "orbital make-up of the electronic states", "method": {"name": "r²SCAN, with Löwdin's projections of the states", "program": "our DFT code", "known_error": "In our tests on 61 crystals, our DFT code and VASP agreed within 0.05 eV on a centre and 1 point on a share nine times in ten, but another choice of orbitals often changes a share by 10 to 60% of itself, and typically moves a centre by 0.1 eV, or by 0.3 for an early metal's d and 0.7 for a metal's p."}, "notes": ["Our DFT code projects the states on free atoms' orbitals, made orthogonal by Löwdin's method, and our own script averages over energy, so counts and shares are approximate.", "A shell's centre is the mean energy of the middle 80% of its filled states, over all its element's atoms, and its marks are the means around their 10% and 90% points. Its count includes its share of the bonds, so a formally empty shell has one too.", "Energies are from the Fermi level, and states are counted down to −12 eV, or −17 for Al 3p and Si 3p. A shell may have gaps between its marks, so its centre is a mean and needn't be a level. Weight in a distant band can pull a mark far out, and the centre too.", "Densities of states are of both spins, and are converged to about 5%, except beside narrow peaks and in dips. Those at the Fermi level are averaged over about 0.1 eV, so beside a steep edge they take in its tail.", "The rest of the states lies in shells that aren't named, such as most elements' outer s, or in no orbital, as between the atoms. Most metals' empty p shells aren't projected on, so their neighbours' counts and shares take in part of that weight.", "The empty d shell of Ca is projected on for the shares, and not for the counts.", "The d shell of Ca is wide enough to take in part of the neighbours' states, so its weight at the Fermi level can be too high.", "These states are calculated without spin–orbit coupling, which would split Au 5d."], "structure": {"cell": {"a": 4.234, "c": 10.625}, "sites": [["Ca", "2g", 0, 0.5, 0.242], ["Au", "1a", 0, 0, 0], ["Au", "1b", 0.5, 0.5, 0], ["Au", "2g", 0, 0.5, 0.6359], ["Al", "1c", 0.5, 0.5, 0.5], ["Si", "1d", 0, 0, 0.5], ["Si", "2g", 0, 0.5, 0.8652]], "relaxed_in": "r²SCAN", "starting_structure": "a calculated one from the Alexandria database"}, "values": {"filled_shells": {"Au 5d": {"electrons_per_atom": 9.6, "centre_eV": -5.7, "lower_mark_eV": -7.0, "upper_mark_eV": -3.8}, "Al 3p": {"electrons_per_atom": 2.5, "centre_eV": -3.81, "lower_mark_eV": -8.9, "upper_mark_eV": -0.6}, "Si 3p": {"electrons_per_atom": 3.3, "centre_eV": -3.58, "lower_mark_eV": -7.1, "upper_mark_eV": -0.6}}, "states_at_the_fermi_level_per_eV_per_atom": 0.34, "mean_states_per_eV_per_atom_in_ranges_from_the_fermi_level": {"−1.5 to 0 eV": 0.41, "−0.3 to 0 eV": 0.36, "0 to 0.3 eV": 0.31, "0 to 1.5 eV": 0.27}, "shares_at_the_fermi_level_percent": {"Si 3p": 40, "Ca 3d": 19, "Au 5d": 13, "Al 3p": 10, "the rest": 19}, "states_at_the_fermi_level_per_eV_per_atom_of_its_element": {"Ca 3d": 0.32, "Au 5d": 0.11, "Al 3p": 0.35, "Si 3p": 0.45}}, "ground_state": {"method": "r²SCAN", "program": "our DFT code", "energy_above_hull_meV_per_atom": 11, "magnetic_order": "none"}, "notes_on_the_results": {"notes": ["Within 1.5 eV of the Fermi level the density of states, per eV and atom and averaged over about 0.1 eV, is highest (0.47) at −1.35 eV. Within 1.5 eV of the Fermi level it is lowest (0.21) at +1.25 eV."]}, "run_times": {"this_property": ["Our DFT code, r²SCAN single point with density of states, 2 runs (10 atoms, 324 k-points, 1,792-point k-mesh for the density of states): 25 to 29 s each on 16 vCPUs (AMD EPYC).", "Of these, the runs added for the analysis of the shells (methods run: r²SCAN) used 7.7 vCPU-minutes.", "Of these, the runs added for the analysis of the Fermi level (methods run: r²SCAN) used 6.7 vCPU-minutes.", "A calculation may also rest on runs that weren't added for it."]}}